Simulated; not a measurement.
{"formula": "Ca3Ni7Ga2", "space_group": "R-3m", "property": "plasma frequency and Fermi velocity", "method": {"name": "r²SCAN", "program": "The DFT code and BoltzTraP2 26.3.1", "known_error": "In our tests on 28 metals, its plasma frequencies missed the measured ones by 13% in the median and were mostly too high, most of all in the magnets Fe and FeSn, at 1.7 and 2.6 times the measured."}, "notes": ["BoltzTraP2 interpolated the bands from 968 irreducible k-points. The sums over the Fermi surface are at 300 K, without spin–orbit coupling. The plasma frequency is Drude's, unscreened. All electrons are taken to have one mean free path λ, which isn't calculated. Correlations that make electrons heavier are left out."], "values": {"plasma_frequency_eV": 2.91, "rms_fermi_velocity_1e5_m_per_s": 2.79, "resistivity_times_mean_free_path_1e-16_ohm_m2": 17.3, "lowest_plasma_frequency_eV": 2.32, "highest_plasma_frequency_eV": 3.83, "resistivity_times_mean_free_path_along_best_axis_1e-16_ohm_m2": 11.4, "resistivity_times_mean_free_path_along_worst_axis_1e-16_ohm_m2": 23.4}, "structure": {"cell": {"a": 5.157, "c": 23.402}, "sites": [["Ca", "3a", 0, 0, 0], ["Ca", "6c", 0, 0, 0.1409], ["Ni", "3b", 0, 0, 0.5], ["Ni", "18h", 0.1628, 0.8372, 0.4142], ["Ga", "6c", 0, 0, 0.3316]], "relaxed_in": "r²SCAN", "starting_structure": "a calculated one from the Alexandria database"}, "ground_state": {"method": "r²SCAN", "program": "dft", "energy_above_hull_meV_per_atom": 9, "magnetic_order": "none"}, "notes_on_the_results": {"notes": ["The plasma frequency is 2.32 eV in the ab plane and 3.83 along c, with a root mean square of 2.91. On their own k-mesh, these sums have 0.62 states per eV and atom at the Fermi level.", "The resistivity times λ is 23.4 × 10⁻¹⁶ Ω m² in the ab plane and 11.4 along c, with a harmonic mean of 17.3."]}, "run_times": {"this_property": ["r²SCAN single point with band energies (12 atoms, 256 k-points, bands at 58 k-points): 24 s on 4 vCPUs (Intel Xeon).", "r²SCAN single point with band energies, 6 runs (12 atoms, 256 k-points): from 13 s (bands at 132 k-points) to 29 s (bands at 968 k-points) on 16 vCPUs (AMD EPYC), summing to 2.2 min.", "BoltzTraP2, band interpolation and Boltzmann transport, 4 runs (12 atoms): from 3 s (8 bands, 58 irreducible k-points) to 10 s (9 bands, 968 irreducible k-points) on 4 vCPUs (AMD EPYC), summing to 20 s.", "Together these used 39 vCPU-minutes."]}}